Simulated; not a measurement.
{"formula": "Ba2YGaTe5", "space_group": "Cmc2_1", "property": "an insulator's band gap by Slater's half-occupation idea, a semilocal stand-in for GW", "method": {"name": "the DFT-1/2 method, starting from the crystal as relaxed in r²SCAN+rVV10", "program": "VASP 6.6.1; Quantum ESPRESSO 7.5 for the free atoms' tabulated potentials", "run_in": "PBEsol-1/2", "in_general": "Ferreira, Marques and Teles's method (2008) adds to PBEsol the change in an atom's potential on losing half an electron, cut off to give the widest gap. It is self-consistent, without spin–orbit coupling. Against Tran and Blaha's measured gaps (2017), ours average 0.3 eV too wide for 32 semiconductors (at worst 1.0), and too narrow for five wide-gap oxides (0.5), seven wide-gap halides (1.0), and copper(I) oxide and halides (0.9). Quantum ESPRESSO's atomic code gives that change in the potential, and VASP the levels. Our own scripts trim the change, add it to the PAW data, choose the shells and radii, and find the band edges.", "caveats": ["Its base functional and its rule for d shells were kept here partly because the alternatives overshot measured gaps further, and this crystal may have been among those compared."]}, "structure": {"cell": {"a": 4.467, "b": 20.16, "c": 14.149}, "sites": [["Ba", "4a", 0, 0.1215, 0], ["Ba", "4a", 0, 0.1268, 0.3612], ["Y", "4a", 0, 0.204, 0.6625], ["Ga", "4a", 0, 0.4405, 0.2609], ["Te", "4a", 0, 0.0439, 0.653], ["Te", "4a", 0, 0.2969, 0.0175], ["Te", "4a", 0, 0.3126, 0.3168], ["Te", "4a", 0, 0.3518, 0.6795], ["Te", "4a", 0, 0.4984, 0.9207]], "relaxed_in": "r²SCAN+rVV10", "starting_structure": "a measured one from the Crystallography Open Database"}, "values": {"band_gap_in_PBEsol-1/2_in_eV": 1.19, "excess_of_the_least_direct_gap_over_the_band_gap_in_PBEsol-1/2_in_eV": 0}, "notes_on_the_results": {"notes": ["Band gap in PBEsol-1/2, by VASP, on the structure that r²SCAN+rVV10 gave: 1.19 eV, direct, at Γ.", "In plain PBEsol, the valence top's projection on the atoms' orbitals is 93% Te p. Half an electron was taken from Te 5p.", "The radius was scanned on a coarser k-mesh, where plain PBEsol gives a gap of 0.37 eV. With Te 5p's potential cut off at 1.81, 2.12 and 2.47 Å, the gap is 1.04, 1.18 and 1.06 eV, so 2.13 Å was taken, at the peak of a curve through those.", "With the correction, the projection is 95% Te p at the valence top, and 49% Ga s and 29% Te p at the conduction bottom. Only 57% of the bottom projects on the atoms' orbitals, so much of it lies outside their spheres, which those shares don't show.", "Band gap in r²SCAN+rVV10 itself, by our DFT code in the ground state: 0.70 eV, direct, at Γ."]}, "run_times": {"this_calculation": ["VASP, PBEsol-1/2 ground state and band-edge search, with the coarser runs that choose the correction (18 atoms, 40 k-points): 10 min on 16 vCPUs (AMD EPYC)."]}}